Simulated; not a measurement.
{"formula": "NaYRuH6", "space_group": "F-43m", "property": "point defect", "of": {"defect": "Mg on Y's site"}, "method": {"name": "HSE06 supercell at one k-point, with the atoms held where r²SCAN left them after a search in PBEsol, and corrected for its size", "program": "VASP 6.6.1, with our DFT code for the band gap and the permittivities, and pydefect 0.10.1 for the correction"}, "notes": ["This Mg has no valence electron left to give once the defect's charge is −1, so at +1 and +3 the further holes are on the host's atoms. Only the nearest neighbours are listed, so longer bonds may be left out.", "The remaining notes are on the crystal's structure and ground state.", "The gap in r²SCAN is typically 20 to 30% too narrow, by our tests."], "caution": "Some of these results are doubtful; see the notes after them.", "values": {"host_band_gap_eV": 3.95, "stable_charges": [3, 2, 1, -1], "transition_levels": [{"charges": "+3/+2", "above_valence_band_eV": 0.17, "below_conduction_band_eV": 3.78}, {"charges": "+2/+1", "above_valence_band_eV": 0.61, "below_conduction_band_eV": 3.34}, {"charges": "+1/-1", "above_valence_band_eV": 1.37, "below_conduction_band_eV": 2.58}]}, "structure": {"cell": {"a": 6.994}, "sites": [["Na", "4a", 0, 0, 0], ["Y", "4b", 0.5, 0.5, 0.5], ["Ru", "4c", 0.25, 0.25, 0.25], ["H", "24g", 0.0075, 0.25, 0.25]], "relaxed_in": "r²SCAN", "starting_structure": "a calculated one, made by putting other elements into a structure from the Materials Project or the Crystallography Open Database and relaxing it with the learned potential PET-OMat"}, "ground_state": {"method": "r²SCAN", "program": "our DFT code", "energy_above_hull_meV_per_atom": 0, "magnetic_order": "none"}, "notes_on_the_results": {"notes": ["Charges from +3 to −1 were calculated, in a supercell of 72 atoms whose images lie 9.9 Å apart. There, at one mean-value k-point, away from Γ, VASP relaxed 18 defect structures with PBEsol, and then, with r²SCAN, the best at each charge that the defect held. A relaxation stops, often at its first step in the second functional, once it is predicted to gain under 4 meV more in the first or 8 meV in the second, and that gain is counted. One that runs out of steps may have up to 50 meV left. The size correction (after Kumagai and Oba) uses a static permittivity of 11.8.", "VASP then ran HSE06 on five of the defect's structures and on the perfect cell, with the atoms held. Those are the states that were stable in r²SCAN or might become so, and the hybrid hasn't tested any other charge. The valence-band top is the perfect cell's highest level, moved by r²SCAN's step from its k-point to the true top, and the gap of 3.9 eV is HSE06's by our DFT code.", "As the Fermi level rises through the gap, the defect's charge goes from +3 to +2, then +1, then −1. (+3/+2) lies 0.17 eV above the valence-band top and 3.78 eV below the conduction-band bottom. (+2/+1) lies 0.61 eV above the valence-band top and 3.34 eV below the conduction-band bottom. (+1/−1) lies 1.37 eV above the valence-band top and 2.58 eV below the conduction-band bottom. It takes more than one electron at once (negative U), and there the charge 0 lies 0.16 eV higher.", "Counting from the valence-band top, the study from r²SCAN's energies, in the same gap, has (+3/+2) at 0.29 eV; (+2/+1) at 0.72 eV; (+1/−1) at 1.38 eV.", "At a charge of −1, it has 12 H at 2.45 to 2.55 Å, where Y had 12 H at 2.47 Å. At a charge of +1, it has 10 H at 2.08 to 2.59 Å, where Y had 12 H at 2.47 Å (of which 2 H are now 2.94 to 4.05 Å away), and lies 0.4 Å off the site, and one H atom has moved 2.3 Å off its site. At a charge of +2, with one unpaired electron and 80% of the atoms' spin on one Ru, it has 8 H at 2.05 to 2.59 Å, where Y had 12 H at 2.47 Å (of which 4 H are now 2.77 to 3.22 Å away), and lies 0.5 Å off the site, and one H atom has moved 2.4 Å off its site. At a charge of +3, it has 9 H at 2.13 to 2.65 Å, where Y had 12 H at 2.47 Å (of which 3 H are now 3.07 to 3.91 Å away), and lies 0.5 Å off the site, and one H atom has moved 2.3 Å off its site.", "That near the valence-band top, and at so high a charge, (+3/+2) may not lie in the gap at all, given the error of the correction for the cell's size.", "In the study in r²SCAN, the last hole at a charge of +3 and +2 is bound hardly more deeply, if at all, than one that traps itself in the perfect crystal, which gains 0.61 eV with its self-interaction avoided. So it may belong or pass to the host, and those charges may not be stable. In such a compound of Ru, HSE06's gap may be too wide as well as too narrow, and the levels' depths err with it."], "on_the_method": {"known_error": "Only two deep acceptors' levels were checked, which were 0.06 and 0.13 eV deeper than measured."}}, "run_times": {"this_property": ["Our DFT code, r²SCAN single point (9 atoms, 5×5×5 k-mesh): 5 s on 4 vCPUs (Intel Xeon).", "Our DFT code, HSE06 single point with band energies (9 atoms, 5×5×5 k-mesh, bands at 3 k-points): 11 s on 16 vCPUs (Intel Xeon).", "Our DFT code, r²SCAN single point with band energies (9 atoms, 6×6×6 k-mesh, bands at 4 k-points): 8 s on 4 vCPUs (Intel Xeon).", "Our DFT code, r²SCAN DFPT Γ-point phonons, permittivity and Born charges with their ground state (9 atoms, 6×6×6 k-mesh, further k-points of its own for the field's response): 20 s on 16 vCPUs (Intel Xeon).", "pydefect, finite-size charge corrections, 24 runs: 2 to 3 s each on 4 vCPUs (AMD EPYC), summing to 52 s.", "Its runs, timed or not, include those on the perfect crystal, and the semilocal search for the defect's structures."]}}